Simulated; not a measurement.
{"formula": "MoSiP3O11", "space_group": "R-3c", "property": "electronic permittivity and Born charges", "method": {"name": "HSE06 perturbation theory, with the ions held, on the structure from r²SCAN+U (U = 2.7 eV on Mo), in its magnetic order", "program": "dft", "known_error": "In our tests of HSE06 on 15 magnetic insulators, beside four in which it gave no value or didn't finish, the electronic permittivity was typically 6% from the measured one, and no crystal's mean error was much over 10%, except in two compounds of Eu, whose values were 20 and 51% too high, but no tested crystal had a moment on a 4d or 5d metal."}, "notes": ["The indices and the reflectance, at normal incidence, hold well below the gap and above the vibrations, and the polarisability is by Clausius and Mossotti's relation. A single permittivity is a mean over directions, and the single index and the reflectance follow from the mean electronic permittivity. The principal indices are listed lowest first, and the birefringence is their spread.", "Tensors have x along a and y in the plane of a and b, and a Born tensor is that of the atom at its site's listed position, with a row for each direction of the field. An element's sites are numbered in the structure's order.", "The structure's stability wasn't tested in HSE06.", "The remaining notes are on the crystal's structure and ground state.", "The gap in r²SCAN+U may be too narrow, but a U on Mo or W can also open a gap in a crystal that is really a metal.", "r²SCAN+U can choose the wrong magnetic order, or give one to a crystal that really has none."], "caution": "The crystal's structure or ground state is in some doubt; see the notes after the results.", "values": {"electronic_permittivity": 2.64, "refractive_index": 1.62, "principal_refractive_indices": [1.621, 1.621, 1.631], "birefringence": 0.01, "reflectance_below_the_gap": 0.057, "electronic_polarisability_Å3_per_formula_unit": 17.5, "electronic_permittivity_tensor": [[2.63, 0, 0], [0, 2.63, 0], [0, 0, 2.66]], "born_charges_e": [{"site": "Mo", "mean": 3.53, "tensor": [[3.54, -0.34, 0], [0.34, 3.54, 0], [0, 0, 3.51]]}, {"site": "Si", "mean": 3.57, "tensor": [[3.73, 0.35, 0], [-0.35, 3.73, 0], [0, 0, 3.25]]}, {"site": "P", "mean": 3.9, "tensor": [[3.91, 0.51, -0.08], [-0.43, 3.54, 0.69], [0.26, -0.21, 4.25]]}, {"site": "O1", "mean": -1.72, "tensor": [[-1.17, -0.05, 0], [0.05, -1.17, 0], [0, 0, -2.83]]}, {"site": "O2", "mean": -1.84, "tensor": [[-1.1, 0, 0], [0, -0.95, 0.12], [0, -0.02, -3.48]]}, {"site": "O3", "mean": -1.75, "tensor": [[-1.8, 0.93, -0.03], [1.0, -2.3, -0.12], [0.11, -0.22, -1.15]]}, {"site": "O4", "mean": -1.66, "tensor": [[-1.28, 0.66, 0.37], [0.81, -2.26, -0.64], [0.43, -0.84, -1.45]]}, {"site": "O5", "mean": -1.64, "tensor": [[-1.47, 0.39, 0.55], [0.59, -1.77, -0.94], [0.54, -0.69, -1.69]]}]}, "structure": {"cell": {"a": 8.463, "c": 40.173}, "sites": [["Mo", "12c", 0, 0, 0.1593], ["Si", "12c", 0, 0, 0.0395], ["P", "36f", 0.0044, 0.3007, 0.214], ["O", "6b", 0, 0, 0], ["O", "18e", 0.218, 0, 0.25], ["O", "36f", 0.0438, 0.1983, 0.553], ["O", "36f", 0.0736, 0.2228, 0.8728], ["O", "36f", 0.0945, 0.2329, 0.1905]], "relaxed_in": "r²SCAN+U (U = 2.7 eV on Mo)", "starting_structure": "a measured one from the Crystallography Open Database"}, "ground_state": {"method": "r²SCAN+U", "program": "dft", "energy_above_hull_meV_per_atom": 0, "magnetic_order": "antiferromagnetic", "kind_of_order_is_decided_in_this_method": false}, "notes_on_the_results": {"notes": ["The remaining notes are on the crystal's structure and ground state.", "The magnetic order is undecided, since the lowest states are too close to rank with confidence.", "The gap depends on the order: in r²SCAN+U and on the same k-points, another state, with a net moment of 1.5 μB per formula unit, has a gap that is 0.11 eV narrower."]}, "run_times": {"this_property": ["HSE06 single point (64 atoms, 4 k-points, spin-polarised): 53 s on 16 vCPUs (AMD EPYC).", "HSE06 DFPT permittivity and Born charges with their ground state (64 atoms, 4 k-points, further k-points of its own for the field's response, spin-polarised): 7.7 min on 32 vCPUs (AMD EPYC).", "Together these used 4.3 vCPU-hours."]}}